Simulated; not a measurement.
{"formula": "SiC", "space_group": "R3m", "property": "electronic permittivity and Born charges", "method": {"name": "HSE06 perturbation theory, with the ions held, on the structure from r²SCAN", "program": "our DFT code", "known_error": "In our tests of HSE06 on 19 crystals without moments, the electronic permittivity was typically 2% from the measured one, and at worst 35% too low."}, "notes": ["Those differ slightly, which adds to the error of any difference between the runs, and can by itself fail a check.", "The indices and the reflectance, at normal incidence, hold well below the gap and above the vibrations, and the polarisability is by Clausius and Mossotti's relation. A single permittivity is a mean over directions, and the single index and the reflectance follow from the mean electronic permittivity. The principal indices are listed lowest first, and the birefringence is their spread.", "Tensors have x along a and y in the plane of a and b, and a Born tensor is that of the atom at its site's listed position, with a row for each direction of the field. An element's sites are numbered in the structure's order.", "The structure's stability wasn't tested in HSE06.", "The remaining notes are on the crystal's structure and ground state.", "The gap in r²SCAN is typically 20 to 30% too narrow, by our tests."], "caution": "Some of these results are doubtful; see the notes after them.", "structure": {"cell": {"a": 3.078, "c": 128.457}, "sites": [["Si", "3a", 0, 0, 0], ["Si", "3a", 0, 0, 0.0392], ["Si", "3a", 0, 0, 0.0784], ["Si", "3a", 0, 0, 0.1177], ["Si", "3a", 0, 0, 0.1569], ["Si", "3a", 0, 0, 0.1961], ["Si", "3a", 0, 0, 0.2353], ["Si", "3a", 0, 0, 0.2745], ["Si", "3a", 0, 0, 0.3138], ["Si", "3a", 0, 0, 0.3922], ["Si", "3a", 0, 0, 0.4706], ["Si", "3a", 0, 0, 0.549], ["Si", "3a", 0, 0, 0.6275], ["Si", "3a", 0, 0, 0.6863], ["Si", "3a", 0, 0, 0.7647], ["Si", "3a", 0, 0, 0.8432], ["Si", "3a", 0, 0, 0.9216], ["C", "3a", 0, 0, 0.0147], ["C", "3a", 0, 0, 0.0539], ["C", "3a", 0, 0, 0.0931], ["C", "3a", 0, 0, 0.1324], ["C", "3a", 0, 0, 0.1716], ["C", "3a", 0, 0, 0.2108], ["C", "3a", 0, 0, 0.25], ["C", "3a", 0, 0, 0.2892], ["C", "3a", 0, 0, 0.3285], ["C", "3a", 0, 0, 0.4069], ["C", "3a", 0, 0, 0.4854], ["C", "3a", 0, 0, 0.5638], ["C", "3a", 0, 0, 0.6422], ["C", "3a", 0, 0, 0.701], ["C", "3a", 0, 0, 0.7795], ["C", "3a", 0, 0, 0.8579], ["C", "3a", 0, 0, 0.9363]], "relaxed_in": "r²SCAN", "starting_structure": "a measured one from the Crystallography Open Database"}, "values": {"electronic_permittivity": 6.44, "refractive_index": 2.54, "principal_refractive_indices": [2.52, 2.52, 2.57], "birefringence": 0.05, "reflectance_below_the_gap": 0.189, "electronic_polarisability_Å3_per_formula_unit": 3.18, "electronic_permittivity_tensor": [[6.35, 0, 0], [0, 6.35, 0], [0, 0, 6.61]], "born_charges_e": [{"site": "Si1", "mean": 2.76, "tensor": [[2.73, 0, 0], [0, 2.73, 0], [0, 0, 2.81]]}, {"site": "Si2", "mean": 2.78, "tensor": [[2.71, 0, 0], [0, 2.71, 0], [0, 0, 2.92]]}, {"site": "Si3", "mean": 2.78, "tensor": [[2.71, 0, 0], [0, 2.71, 0], [0, 0, 2.93]]}, {"site": "Si4", "mean": 2.78, "tensor": [[2.71, 0, 0], [0, 2.71, 0], [0, 0, 2.93]]}, {"site": "Si5", "mean": 2.78, "tensor": [[2.71, 0, 0], [0, 2.71, 0], [0, 0, 2.93]]}, {"site": "Si6", "mean": 2.78, "tensor": [[2.71, 0, 0], [0, 2.71, 0], [0, 0, 2.93]]}, {"site": "Si7", "mean": 2.78, "tensor": [[2.71, 0, 0], [0, 2.71, 0], [0, 0, 2.93]]}, {"site": "Si8", "mean": 2.78, "tensor": [[2.71, 0, 0], [0, 2.71, 0], [0, 0, 2.93]]}, {"site": "Si9", "mean": 2.78, "tensor": [[2.71, 0, 0], [0, 2.71, 0], [0, 0, 2.92]]}, {"site": "Si10", "mean": 2.69, "tensor": [[2.71, 0, 0], [0, 2.71, 0], [0, 0, 2.66]]}, {"site": "Si11", "mean": 2.69, "tensor": [[2.71, 0, 0], [0, 2.71, 0], [0, 0, 2.66]]}, {"site": "Si12", "mean": 2.69, "tensor": [[2.71, 0, 0], [0, 2.71, 0], [0, 0, 2.66]]}, {"site": "Si13", "mean": 2.69, "tensor": [[2.71, 0, 0], [0, 2.71, 0], [0, 0, 2.65]]}, {"site": "Si14", "mean": 2.69, "tensor": [[2.7, 0, 0], [0, 2.7, 0], [0, 0, 2.66]]}, {"site": "Si15", "mean": 2.69, "tensor": [[2.71, 0, 0], [0, 2.71, 0], [0, 0, 2.66]]}, {"site": "Si16", "mean": 2.69, "tensor": [[2.71, 0, 0], [0, 2.71, 0], [0, 0, 2.66]]}, {"site": "Si17", "mean": 2.69, "tensor": [[2.71, 0, 0], [0, 2.71, 0], [0, 0, 2.66]]}, {"site": "C1", "mean": -2.75, "tensor": [[-2.7, 0, 0], [0, -2.7, 0], [0, 0, -2.84]]}, {"site": "C2", "mean": -2.73, "tensor": [[-2.69, 0, 0], [0, -2.69, 0], [0, 0, -2.82]]}, {"site": "C3", "mean": -2.73, "tensor": [[-2.69, 0, 0], [0, -2.69, 0], [0, 0, -2.83]]}, {"site": "C4", "mean": -2.73, "tensor": [[-2.69, 0, 0], [0, -2.69, 0], [0, 0, -2.83]]}, {"site": "C5", "mean": -2.73, "tensor": [[-2.69, 0, 0], [0, -2.69, 0], [0, 0, -2.83]]}, {"site": "C6", "mean": -2.73, "tensor": [[-2.69, 0, 0], [0, -2.69, 0], [0, 0, -2.83]]}, {"site": "C7", "mean": -2.73, "tensor": [[-2.69, 0, 0], [0, -2.69, 0], [0, 0, -2.83]]}, {"site": "C8", "mean": -2.73, "tensor": [[-2.69, 0, 0], [0, -2.69, 0], [0, 0, -2.83]]}, {"site": "C9", "mean": -2.74, "tensor": [[-2.71, 0, 0], [0, -2.71, 0], [0, 0, -2.79]]}, {"site": "C10", "mean": -2.74, "tensor": [[-2.73, 0, 0], [0, -2.73, 0], [0, 0, -2.76]]}, {"site": "C11", "mean": -2.74, "tensor": [[-2.73, 0, 0], [0, -2.73, 0], [0, 0, -2.76]]}, {"site": "C12", "mean": -2.74, "tensor": [[-2.73, 0, 0], [0, -2.73, 0], [0, 0, -2.76]]}, {"site": "C13", "mean": -2.73, "tensor": [[-2.73, 0, 0], [0, -2.73, 0], [0, 0, -2.75]]}, {"site": "C14", "mean": -2.74, "tensor": [[-2.73, 0, 0], [0, -2.73, 0], [0, 0, -2.75]]}, {"site": "C15", "mean": -2.74, "tensor": [[-2.73, 0, 0], [0, -2.73, 0], [0, 0, -2.76]]}, {"site": "C16", "mean": -2.74, "tensor": [[-2.73, 0, 0], [0, -2.73, 0], [0, 0, -2.76]]}, {"site": "C17", "mean": -2.74, "tensor": [[-2.73, 0, 0], [0, -2.73, 0], [0, 0, -2.76]]}]}, "measured": ["Measured on SiC (phase not stated): electronic permittivity 6.52 (300 K).", "Measured on SiC (3C, F-43m): electronic permittivity 6.5.", "Measured on SiC (α): electronic permittivity 6.7 (from n squared).", "Measured on SiC (6H, P63mc): refractive index 2.8 (at 400 nm).", "Measured on SiC (4H, P63mc): refractive index 2.6 (300 K, approximate, below the gap and above infrared absorption bands).", "Measured on SiC (wurtzite, P63mc): refractive index 2.648 (at 589.5 nm).", "Measured on SiC (phase not stated): size of the birefringence 0.043 (single crystal, at 589 nm).", "Measured on SiC (6-layer polytype, P63mc): size of the birefringence 0.043 (at 589 nm, Thibault's sodium-light value).", "Measured on SiC (moissanite, P63mc): size of the birefringence 0.043 (synthetic)."], "ground_state": {"method": "r²SCAN", "program": "our DFT code", "energy_above_hull_meV_per_atom": 0, "magnetic_order": "none"}, "notes_on_the_results": {"notes": ["The field's k-mesh was a little too coarse. So HSE06's response is corrected by two thirds of the change that r²SCAN shows from that mesh to a converged one, since HSE06's electronic permittivity changed by about that share in our tests. Uncorrected, the mean electronic permittivity is 6.31.", "The remaining notes are on the crystal's structure and ground state.", "Another structure of this formula is level with the crystal within the error of its estimate. The estimate rests on a stored DFT result in VASP's r²SCAN, shifted by a fit to the scale of our DFT code's r²SCAN. Only the shift depends on a structure that a learned potential relaxed."]}, "run_times": {"this_property": ["Our DFT code, HSE06 single point (34 atoms, 25 k-points): 33 s on 16 vCPUs (AMD EPYC).", "Our DFT code, HSE06 DFPT permittivity and Born charges with their ground state (34 atoms, 25 k-points): 16 min on 32 vCPUs (AMD EPYC).", "Our DFT code, r²SCAN DFPT permittivity and Born charges with their ground state (34 atoms, 25 k-points): 55 s on 16 vCPUs (AMD EPYC).", "Our DFT code, r²SCAN DFPT permittivity and Born charges with their ground state (34 atoms, 64 k-points, further k-points of its own for the field's response): 90 s on 16 vCPUs (AMD EPYC).", "Together these used 9.3 vCPU-hours."]}}